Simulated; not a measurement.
{"formula": "Rb2KCeCl6", "space_group": "P2_1/c", "property": "refractive index and optical absorption", "method": {"name": "r²SCAN+U by independent particles, moved to HSE06's gap, without excitons, local fields, phonons or spin–orbit coupling", "program": "dft", "known_error": "We have no test on magnets, and in our tests on 54 other crystals with direct gaps over 1.2 eV, it missed the refractive index measured below the gap by 3% on average."}, "notes": ["Spin–orbit coupling, which is left out, splits a partly filled f shell, and may change the gap and this spectrum markedly.", "The onsets share the error of HSE06's gap. We have no test on such magnets, and in our tests on 44 magnetic insulators of 3d metals HSE06 missed the measured gap by 0.7 eV on average.", "Coordinates of k are in the reciprocal axes of the conventional cell.", "The remaining notes are on the crystal's structure and ground state.", "In our tests on UO₂, CeO₂ and CeF₃, the gap in r²SCAN+U was about 1 to 3 eV too narrow (against the measured gaps in Chen and Kaltsoyannis, J. Phys. Chem. C 126, 11426, 2022; Lukens et al., Chemical Science, 2023; and Itoh et al., Journal of Luminescence, 2009).", "r²SCAN+U can choose the wrong magnetic order, or give one to a crystal that really has none."], "caution": "Some of these results are doubtful; see the notes after them.", "structure": {"cell": {"a": 7.662, "b": 8.156, "c": 13.286, "beta": 124.03}, "sites": [["Rb", "4e", 0.2191, 0.073, 0.7464], ["K", "2a", 0, 0, 0], ["Ce", "2d", 0.5, 0, 0.5], ["Cl", "4e", 0.1551, 0.1842, 0.4467], ["Cl", "4e", 0.2566, 0.7179, 0.4346], ["Cl", "4e", 0.3803, 0.0451, 0.2635]], "relaxed_in": "r²SCAN+U (U = 1 eV on Ce)", "starting_structure": "a calculated one from the Alexandria database"}, "values": {"refractive_index_at_long_wavelengths": 1.53, "electronic_permittivity": 2.34, "refractive_index_at_589_nm": 1.54, "birefringence_at_long_wavelengths": 0.003, "birefringence_at_589_nm": 0.003, "abbe_number": 63, "onset_of_direct_absorption_at_1_per_μm_eV": 6.36, "onset_above_band_gap_eV": 1.49, "onset_of_direct_absorption_at_10_per_μm_eV": 7.32, "direct_absorption_at_589_nm_per_μm": 0, "efficiency_of_an_ideal_solar_cell_0.5_μm_thick_by_direct_absorption_percent": 0.0}, "ground_state": {"method": "r²SCAN+U", "program": "dft", "energy_above_hull_meV_per_atom": 19, "magnetic_order": "ferromagnetic", "kind_of_order_is_decided_in_this_method": false}, "notes_on_the_results": {"notes": ["Every transition is moved up by 2.69 eV, which makes the least direct gap 4.87 eV, as in HSE06. That is also its band gap.", "The transition across r²SCAN+U's least direct gap, at the zone-boundary point k = (0, 0.5, 0.5), is forbidden or nearly so: its Kane energy 2|p|²/m is under 0.01 eV. No transition at that point up to 3.0 eV higher has a mean Kane energy of 1 eV.", "Direct absorption that is under 1 per μm, but can still matter in a thick piece, begins at the least direct gap of 4.87 eV.", "The polarisations' onsets lie close together: their spread, from where one reaches 1 per μm to where all do, is 0.06 eV.", "Up to 12 eV, the mean ε₂, smoothed by 0.1 eV, has 6 peaks, of which the lowest in energy and the most prominent are 0.20 at 6.5 eV, 0.66 at 8.1 eV, 3.9 at 9.3 eV and 3.9 at 11.5 eV.", "The shift exceeds the gap that it corrects, so the strength of the absorption near the edge is uncertain. Where that absorption is strong, the index is uncertain too, even at long wavelengths. In a magnet one shift for all transitions is crude, and those within an ion's own shell, which colour many such crystals, are missing. r²SCAN+U misplaces the f levels of Ce, so the transitions from or to them are unreliable.", "The remaining notes are on the crystal's structure and ground state.", "The magnetic order is undecided, since the lowest states are too close to rank with confidence. The spins lie 7.7 Å or more apart and hardly couple, so they would be paramagnetic at all but the lowest temperatures."]}, "run_times": {"this_property": ["HSE06 single point with band energies (20 atoms, 12 k-points, bands at 7 k-points, spin-polarised): 5.6 min on 32 vCPUs (Intel Xeon).", "r²SCAN+U single point with independent-particle optics, 2 runs (20 atoms, 60 k-points, spin-polarised): 2.0 min (1 k-point for the optics, 64 empty bands) and 35 min (142 empty bands, k·p interpolation between the k-points) on 16 vCPUs (Intel Xeon).", "Together these used 13 vCPU-hours."]}}